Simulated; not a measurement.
{"material": "amorphous Hf₇₀Zr₂₀Al₁₀ oxide", "nominal_atomic_percent": {"Al": 3.39, "Hf": 23.73, "O": 66.1, "Zr": 6.78}, "how_its_cells_were_made": "The learned potential PET-MAD-S 1.6 cooled 6 melts of about 101 atoms (starting temperature 4200 to 4500 K) at 93 to 98 K/ps, with its pressure corrected to DFT's, to 45% of their starting temperature, and then to 300 K in a few ps. VASP, in r²SCAN+rVV10 without spin, then relaxed each glass's atoms and volume at 0 K. Springs kept the hot anions from pairing. So fast a quench leaves more disorder than a real glass has, and the composition may really crystallise or unmix.", "cells": 6, "density": {"method": "The volume that VASP's r²SCAN+rVV10 gave after the learned potential's quench.", "known_error": "It was 4% from the measured density (root mean square) in 45 oxide glasses and dense films.", "g_per_cm3": 8.25}, "thermal_conductivity": {"method": "Calculated by the harmonic theory of Allen and Feldman, in r²SCAN+rVV10 without spin, by our plane-wave PAW DFT code. That relaxed each cell's atoms again at its volume, to 0.003 eV/Å, and found its force constants by perturbation theory, at 500 eV and Γ. They were interpolated to 4×4×4 wavevectors, with the long-ranged forces of the Born charges. A mode's diffusivity sums its couplings to the others by the heat flux, and we gave that sum's delta function a Gaussian's standard deviation of 1.1 to 1.2 meV, which is four spacings of the lower half of the modes. The modes have Bose–Einstein statistics, and the structure is frozen at every temperature. Anharmonicity, the long free paths of sound waves, any electrons' heat and a film's interfaces are left out.", "known_error": "It usually reads low, and it failed its check on films. For about 55 bulk oxide glasses at room temperature, it gave a median 0.8 of the measured value, and 0.65 to 1.1 for eight in ten. About a quarter of those were measured as diffusivities, which we multiplied by our own heat capacities. For 19 oxide and nitride films the median was 0.8 too, but that range was 0.5 to 1.6, and it predicted the changes between one laboratory's films no better than assuming none. In–Zn and In–Ga–Zn oxides read 0.45 to 0.75, and no oxide of Hf or Zr could be checked. Other temperatures are nearly unchecked, and the cold values can be much lower still, as Si₃N₄'s was at 100 K.", "numerical_tests": "In tests on three to fourteen oxide cells each, other k-points, a higher cutoff or HSE06 moved the value at 300 K by under 2%. Twice the atoms moved Al₂O₃'s by 2%, and SiO₂'s by −1 ± 8%. VASP's force constants, with our own sum, agreed within 3% in two cells.", "cautions": ["Some of these results are doubtful; see the notes after them."], "at_300_k_w_per_m_k": 0.885, "its_standard_error_over_the_cells": 0.009, "by_cell_at_300_k_w_per_m_k": {"1": 0.862, "2": 0.923, "3": 0.894, "4": 0.873, "5": 0.866, "6": 0.889}, "thermal_diffusivity_at_300_k_mm2_per_s": 0.346, "by_temperature_w_per_m_k": {"100 K": 0.413, "150 K": 0.585, "200 K": 0.717, "250 K": 0.814, "300 K": 0.885, "400 K": 0.973, "500 K": 1.02, "600 K": 1.05}, "notes_on_the_results": {"cautions": ["In cell 4, some interpolated modes away from Γ are imaginary, and are left out."]}}, "minimum_thermal_conductivity": {"method": "Cahill and Pohl's formula, for comparison, with the speeds of sound from Voigt's averages of VASP's r²SCAN+rVV10 elastic constants. For those a learned potential proposed how the ions follow a strain.", "known_error": "For about 75 oxides and nitrides, the value at 300 K was a median 1.0 times the measured one, and 0.7 to 1.6 for eight in ten. Such cells' Young's moduli average about a fifth under the measured ones, so the speeds are probably a tenth low.", "longitudinal_and_transverse_speeds_km_per_s": [5.14, 2.68], "at_300_k_w_per_m_k": 0.98, "at_high_temperature_w_per_m_k": 1.1}, "thermodynamics": {"method": "Our harmonic sums over the same r²SCAN+rVV10 modes of our DFT code, at constant volume.", "known_error": "They weren't checked against measurements. They leave out anharmonicity, expansion, the glass transition and the configurational entropy.", "heat_capacity_j_per_g_k": {"100 K": 0.125, "150 K": 0.19, "200 K": 0.242, "250 K": 0.281, "300 K": 0.31, "400 K": 0.347, "500 K": 0.368, "600 K": 0.381}, "vibrational_entropy_at_300_k_j_per_k_and_mole_of_atoms": 19.3, "zero_point_energy_mev_per_atom": 69.8}, "vibrations": {"method": "Our sums over the same harmonic r²SCAN+rVV10 modes and Allen–Feldman diffusivities of our DFT code, with the cells pooled. A participation ratio is 1 where all atoms share a mode's energy equally.", "known_error": "They weren't checked against measurements. In four cells of various glasses, VASP's wavenumbers agreed within about 5 cm⁻¹ (root mean square). So small a cell describes the lowest band poorly, and overstates a localised mode's participation ratio.", "columns": ["per cent of the modes", "their mean diffusivity in mm²/s", "per cent of the conductivity at 300 K", "their mean participation ratio at Γ", "per cent of the infrared intensity at Γ, by the Born charges of every cell"], "by_wavenumber_per_cm": {"0 to 50": [1.4, 0.913, 5.0, 0.16, 0.1], "50 to 100": [7.2, 0.48, 13.2, 0.22, 0.6], "100 to 150": [9.8, 0.394, 14.4, 0.25, 1.3], "150 to 200": [8.5, 0.353, 11.0, 0.33, 3.2], "200 to 250": [8.0, 0.29, 8.1, 0.36, 6.4], "250 to 300": [7.5, 0.284, 7.1, 0.37, 11.3], "300 to 350": [7.0, 0.305, 6.8, 0.37, 14.9], "350 to 400": [7.0, 0.331, 6.9, 0.37, 13.2], "400 to 450": [7.0, 0.342, 6.6, 0.37, 12.1], "450 to 500": [7.1, 0.32, 5.8, 0.35, 10.1], "500 to 550": [6.6, 0.304, 4.7, 0.32, 8.2], "550 to 600": [5.7, 0.284, 3.5, 0.31, 6.7], "600 to 650": [4.2, 0.286, 2.3, 0.29, 3.9], "650 to 700": [3.7, 0.303, 1.9, 0.28, 2.0], "700 to 750": [3.6, 0.269, 1.5, 0.25, 2.2], "750 to 800": [3.2, 0.195, 0.8, 0.18, 1.4], "800 to 850": [1.7, 0.127, 0.3, 0.09, 1.4], "850 to 900": [0.6, 0.108, 0.1, 0.05, 1.0], "900 to 950": [0.3, 0.036, 0.0, 0.03, 0.3]}}, "dielectric_response": {"method": "Perturbation theory in r²SCAN+rVV10 by our DFT code, on a shifted 2×2×2 mesh, with the ions' part from the harmonic modes at Γ. One soft mode can dominate that part in a cell, so these are medians over every cell.", "known_error": "These weren't themselves checked against measurements. In 356 oxide cells both constants were a median 2% above those of a method in VASP, whose static constant erred by about 25% against measured oxides. That one was 1.6 to 1.8 times too high for five of nine films with much La or Zr, and only 0.4 to 0.6 of the four highest measured constants, those of Nb₂O₅, SrTa₂O₆, LaLuO₃ and a bismuth borate.", "electronic_dielectric_constant": 4.31, "static_dielectric_constant": 19.1, "mean_born_charges_e": {"Al": 3.0, "Hf": 4.98, "O": -2.47, "Zr": 5.1}}, "run_times": ["r²SCAN+rVV10 relaxation, perturbation theory with a field and Allen–Feldman sums in our DFT code, 6 runs (98 to 103 atoms): 670 to 878 s each on 16 vCPUs (AMD EPYC)."]}